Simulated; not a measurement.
{"formula": "CuGaSnS4", "space_group": "I-4", "property": "second-order optical susceptibility", "method": {"name": "r²SCAN perturbation theory to third order, for the electrons at low frequency with the ions held", "program": "The DFT code, with our own scripts for the figures over directions", "known_error": "In our tests on CdTe, ZnGeP₂, GaAs and ZnO, whose gaps in r²SCAN are under 1.5 eV, the largest entries were 1.2, 1.2, 1.35 and 3.2 times those measured with infrared light (ZnO's by Zu et al., arXiv:2304.14532), and a smaller entry was far rougher."}, "notes": ["The response has local fields but no excitons, and keeps r²SCAN's own gap, which is about 1.3 eV on its k-mesh, though a mesh can miss the band edges.", "d is half of χ⁽²⁾, in Voigt's notation with x, y and z along a, b and c. Symmetry, and Kleinman's at low frequency, gives the entries that aren't listed, and all change sign in the inverted crystal.", "A powder's d is Kurtz and Perry's root mean square over orientations, which ignores phase matching. The largest d is a size, without its sign.", "Copper's filled 3d levels lie too high in r²SCAN, which often makes the gap far too narrow, so the electrons' response may be several times too large.", "The values leave out spin–orbit coupling.", "The remaining notes are on the crystal's structure and ground state.", "r²SCAN puts Cu's and Ag's filled d levels too high, so such a compound's gap is typically 0.6 to 1.1 eV too narrow, and can close."], "structure": {"cell": {"a": 5.425, "c": 10.465}, "sites": [["Cu", "2a", 0, 0, 0], ["Ga", "2c", 0, 0.5, 0.25], ["Sn", "2b", 0, 0, 0.5], ["S", "8g", 0.2387, 0.2416, 0.8676]], "relaxed_in": "r²SCAN", "starting_structure": "a calculated one, made by putting other elements into a structure from the Materials Project or the Crystallography Open Database and relaxing it with the learned potential PET-OMat"}, "values": {"powder_d_pm_per_V": 28.4, "largest_d_with_pump_and_harmonic_polarised_alike_pm_per_V": 38.9, "light_polarised_for_that_d": "at θ = 55° from z and φ = −21° from x", "d_pm_per_V": {"d31": 25.3, "d14": -22.2}, "refractive_indices_for_light_polarised": {"across c": 2.711, "along c": 2.632}, "miller_ratio_pm_per_V": 0.119}, "ground_state": {"method": "r²SCAN", "program": "dft", "energy_above_hull_meV_per_atom": 32, "magnetic_order": "none"}, "notes_on_the_results": {"notes": ["Miller's ratio is the powder's d over the cube of the mean linear susceptibility. The run bounds its own numerical error at 0.02 pm/V in an entry of d."]}, "run_times": {"this_property": ["r²SCAN DFPT Raman tensors and χ⁽²⁾ with their ground state (7 atoms, 5×5×5 k-mesh, 7×7×7 k-mesh for the density and further k-points of its own for the field's response): 73 s on 16 vCPUs (AMD EPYC)."]}}